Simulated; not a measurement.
{"formula": "Ca2AgSi", "space_group": "P2_1/m", "property": "orbital make-up of the electronic states", "method": {"name": "r²SCAN, with Löwdin's projections of the states", "program": "our DFT code", "known_error": "In our tests on 61 crystals, our DFT code and VASP agreed within 0.05 eV on a centre and 1 point on a share nine times in ten, but another choice of orbitals often changes a share by 10 to 60% of itself, and typically moves a centre by 0.1 eV, or by 0.3 for an early metal's d and 0.7 for a metal's p."}, "notes": ["Our DFT code projects the states on free atoms' orbitals, made orthogonal by Löwdin's method, and our own script averages over energy, so counts and shares are approximate.", "A shell's centre is the mean energy of the middle 80% of its filled states, over all its element's atoms, and its marks are the means around their 10% and 90% points. Its count includes its share of the bonds, so a formally empty shell has one too.", "Energies are from the Fermi level, and states are counted down to −12 eV, or −17 for Si 3p. A shell may have gaps between its marks, so its centre is a mean and needn't be a level. Weight in a distant band can pull a mark far out, and the centre too.", "Densities of states are of both spins, and are converged to about 5%, except beside narrow peaks and in dips. Those at the Fermi level are averaged over about 0.1 eV, so beside a steep edge they take in its tail.", "The rest of the states lies in shells that aren't named, such as most elements' outer s, or in no orbital, as between the atoms. Most metals' empty p shells aren't projected on, so their neighbours' counts and shares take in part of that weight.", "The empty d shell of Ca is projected on for the shares, and not for the counts.", "The d shell of Ca is wide enough to take in part of the neighbours' states, so its weight at the Fermi level can be too high."], "values": {"filled_shells": {"Ag 4d": {"electrons_per_atom": 9.9, "centre_eV": -5.16, "lower_mark_eV": -5.4, "upper_mark_eV": -4.7}, "Si 3p": {"electrons_per_atom": 4.1, "centre_eV": -1.66, "lower_mark_eV": -4.2, "upper_mark_eV": -0.5}}, "states_at_the_fermi_level_per_eV_per_atom": 0.59, "mean_states_per_eV_per_atom_in_ranges_from_the_fermi_level": {"−1.5 to 0 eV": 0.58, "−0.3 to 0 eV": 0.52, "0 to 0.3 eV": 0.54, "0 to 1.5 eV": 0.49}, "shares_at_the_fermi_level_percent": {"Ca 3d": 34, "Si 3p": 33, "Ag 4d": 2, "the rest": 31}, "states_at_the_fermi_level_per_eV_per_atom_of_its_element": {"Ca 3d": 0.4, "Ag 4d": 0.042, "Si 3p": 0.79}}, "structure": {"cell": {"a": 5.854, "b": 4.502, "c": 8.273, "beta": 110.16}, "sites": [["Ca", "2e", 0.2073, 0.25, 0.4303], ["Ca", "2e", 0.7187, 0.25, 0.9262], ["Ag", "2e", 0.6596, 0.25, 0.2768], ["Si", "2e", 0.1518, 0.25, 0.7876]], "relaxed_in": "r²SCAN", "starting_structure": "a calculated one from the Alexandria database"}, "ground_state": {"method": "r²SCAN", "program": "our DFT code", "energy_above_hull_meV_per_atom": 60, "magnetic_order": "none"}, "notes_on_the_results": {"notes": ["Within 1.5 eV of the Fermi level the density of states, per eV and atom and averaged over about 0.1 eV, is highest (0.92) at the upper end of that range. Within 1.5 eV of the Fermi level it is lowest (0.19) at +0.60 eV."]}, "run_times": {"this_property": ["Our DFT code, r²SCAN single point with density of states, 2 runs (8 atoms, 280 k-points, 1,620-point k-mesh for the density of states): 30 to 34 s each on 16 vCPUs (Intel Xeon).", "Of these, the runs added for the analysis of the shells (methods run: r²SCAN) used 9.1 vCPU-minutes.", "Of these, the runs added for the analysis of the Fermi level (methods run: r²SCAN) used 8.0 vCPU-minutes.", "A calculation may also rest on runs that weren't added for it."]}}